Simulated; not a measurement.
{"formula": "Pd(NO3)2", "space_group": "P2_1/c", "property": "point defect", "of": {"defect": "C on O's site", "site": ["O", "4e", 0.3315, 0.1919, 0.9614]}, "method": {"name": "r²SCAN+rVV10 supercell at one k-point, searched from several starting structures in PBEsol, corrected for its size, and set against HSE06's band edges", "program": "VASP 6.6.1, with our DFT code for the band edges and the permittivity, and pydefect 0.10.1 for the correction", "known_error": "Twenty-four acceptors' levels were 0.26 eV from measured ones on average, and mostly too deep; formation energies were 0.5 eV off for Schottky and Frenkel pairs, nearly all in halides, and a like calculation of neutral oxygen vacancies was 0.8 eV off."}, "notes": ["Charges from +2 to −2 were calculated, in a supercell of 72 atoms whose images lie 10.1 Å apart. There, at one mean-value k-point, away from Γ, VASP relaxed 17 defect structures with PBEsol, and then, with r²SCAN+rVV10, the best at each charge that the defect held. A relaxation stops, often at its first step in the second functional, once it is predicted to gain under 4 meV more in the first or 8 meV in the second, and that gain is counted. One that runs out of steps may have up to 50 meV left. The size correction (after Kumagai and Oba) uses a static permittivity of 3.7 to 6.5 by axis. Of three sites it is on the one that is lowest at a charge of −2, by 0.04 and 0.63 eV in PBEsol. Its other charges were started only there, and on another site its levels may differ.", "The remaining notes are on the crystal's structure and ground state.", "In our tests on compounds of Rh, Ir, Pd, Pt or Au with oxygen or a halogen, the gap in r²SCAN+rVV10 was typically 30 to 50% narrower than HSE06's, which may itself be too wide."], "caution": "Some of these results are doubtful; see the notes after them.", "structure": {"cell": {"a": 4.61, "b": 5.93, "c": 8.138, "beta": 108.53}, "sites": [["Pd", "2a", 0, 0, 0], ["N", "4e", 0.2939, 0.1848, 0.328], ["O", "4e", 0.031, 0.1935, 0.2099], ["O", "4e", 0.3315, 0.1919, 0.9614], ["O", "4e", 0.5015, 0.0684, 0.3171]], "relaxed_in": "r²SCAN+rVV10", "starting_structure": "a calculated one from the Materials Project"}, "values": {"host_band_gap_eV": 3.54, "stable_charges": [1, 0, -1], "transition_levels": [{"charges": "+1/0", "above_valence_band_eV": 0.86, "below_conduction_band_eV": 2.68}, {"charges": "0/-1", "above_valence_band_eV": 2.14, "below_conduction_band_eV": 1.4}], "formation_energy_with_fermi_level_at_valence_band_top_eV": {"+1": 8.01, "0": 8.87, "-1": 11.01, "-2": 14.8}, "formation_energy_with_fermi_level_in_mid_gap_eV": 8.87, "growth_for_these_energies": {"chemical_potentials_from_elements_at_0_K_eV": {"C": -4.15, "O": 0.0}, "in_equilibrium_with": ["solid PdO₂ (structure by analogy)", "solid CO₂ from the Materials Project"]}, "unpaired_electrons": {"+1": 1, "0": 0, "-1": 1}, "capture_of_a_carrier": {"charge_before": -1, "captures": "hole", "zero_phonon_line_eV": 2.14, "relaxation_energy_eV": 0.44, "mean_phonon_energy_meV": 71, "huang_rhys_factor": 6.2, "classical_barrier_to_nonradiative_capture_eV": 1.65, "emission_peak_if_radiative_eV": 1.7, "emission_width_at_300_K_eV": 0.44}}, "ground_state": {"method": "r²SCAN+rVV10", "program": "our DFT code", "energy_above_hull_meV_per_atom": 0, "magnetic_order": "none"}, "notes_on_the_results": {"notes": ["Aligned by the mean electrostatic potential, HSE06's valence-band top lies 0.97 eV below r²SCAN+rVV10's, and its conduction-band bottom 0.77 eV above r²SCAN+rVV10's, whose gap is 1.79 eV with the supercell's settings. Unless it is said below, a deep level stays put while those edges move, so its depth changes by that edge's shift.", "At a charge of −1, with one unpaired electron and 63% of the atoms' spin on one C and one Pd, it has 1 N at 1.31 Å and 1 Pd at 1.90 Å, where O had 1 N at 1.27 Å and 1 Pd at 2.01 Å. At a charge of 0, it has 1 N at 1.33 Å and 1 Pd at 1.85 Å, where O had 1 N at 1.27 Å and 1 Pd at 2.01 Å, and lies 0.4 Å off the site. At a charge of +1, with one unpaired electron and 61% of the atoms' spin on one C and one O, it has 1 N at 1.36 Å and 1 Pd at 1.93 Å, where O had 1 N at 1.27 Å and 1 Pd at 2.01 Å, and lies 0.5 Å off the site.", "By these energies the crystal can't form from N₂ and O₂ at 1000 K and 1 bar (−1.03 eV for N and −1.10 eV for O), so the growth that needs the least of those gases is taken, whether or not it is the best.", "At a charge of −1 the defect can capture a hole from the valence-band top, which frees 2.14 eV. The atoms then move, by 1.7 amu^½ Å in mass-weighted distance, and give 0.44 eV to phonons, so the emission peaks at 1.70 eV. Of that relaxation, 0.11 eV is the correction for the cell's size, mostly for the ions' polarisation beyond it. The motion and its forces are only those within the cell. By the forces that set off that motion, the phonons' mean energy is 71 meV, and so the Huang–Rhys factor is 6.2. That makes the band 0.42 eV wide at half its height in the cold, and 0.44 eV at 300 K. The two states' parabolas cross 1.6 eV up, which is the classical barrier to capture without light. Any error in HSE06's gap passes into these energies. Stiff modes rule the phonons' mean energy, so the Huang–Rhys factor is a lower bound. The hole is taken from its band's edge, though by this method it first traps itself in this crystal, by 0.16 eV, which would lower the zero-phonon line by as much. In our tests in GaN, this method's emission peaks were 0.15 to 0.9 eV too low.", "Not every starting structure settled in the search for a distortion that traps a hole at a charge of −2, so a lower state at a charge of −1 may have been missed.", "These numbers aren't settled, and are only for information. With the Fermi level at the valence-band top, the formation energy came out at 10.18 eV at a charge of +2.", "The level (+1/0) lies inside r²SCAN's own valence band, and would leave the gap if it moved with that edge to HSE06's. Only the nearest neighbours are listed, so longer bonds may be left out. In such a compound of Pd, HSE06's gap may be too wide as well as too narrow, and the levels' depths err with it. The edges' error also passes into the formation energies of charged states, and of those with a shallow or localised carrier."]}, "run_times": {"this_property": ["Our DFT code, r²SCAN single point (18 atoms, 54 k-points): 7 s on 4 vCPUs (AMD EPYC).", "Our DFT code, r²SCAN single point (18 atoms, 200 k-points): 8 s on 16 vCPUs (AMD EPYC).", "Our DFT code, r²SCAN single point with band energies (18 atoms, 54 k-points, bands at 101 k-points): 7 s on 16 vCPUs (AMD EPYC).", "Our DFT code, r²SCAN single point with band energies, 2 runs (18 atoms): 6 s (54 k-points, bands at 11 k-points) and 11 s (96 k-points, bands at 4 k-points) on 4 vCPUs (AMD EPYC).", "Our DFT code, HSE06 single point with band energies (18 atoms, 54 k-points, bands at 1 k-point): 55 s on 16 vCPUs (AMD EPYC).", "Our DFT code, r²SCAN DFPT Γ-point phonons, permittivity and Born charges with their ground state (18 atoms, 72 k-points, further k-points of its own for the field's response): 49 s on 16 vCPUs (AMD EPYC).", "pydefect, finite-size charge corrections, 19 runs: 2 to 3 s each on 4 vCPUs (AMD EPYC), summing to 42 s.", "Its runs, timed or not, include those on the perfect crystal, and any on an element, but not those behind its hull of competing phases."]}}